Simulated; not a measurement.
{"formula": "DyMnCu4P3", "space_group": "Pnma", "property": "relaxed structure and formation energy", "method": {"name": "r²SCAN", "program": "our DFT code", "known_error": "On magnetic metals in our tests, it missed measured formation enthalpies by 0.08 eV per atom and volumes by 2% on average. Its competing phases and elements may have used any of our builds. Put on one zero, their energies agreed within 0.13 meV per atom in nine of ten, but about one magnetic run in fifty ended in another state."}, "notes": ["A learned potential took the relaxation's first steps, and DFT finished it. No distortion of lower symmetry was looked for, except any that an order of spins or orbitals brings, so the crystal may be unstable against one.", "The hull is built from a list of measured and predicted phases of these elements, in the same method. Most of those were relaxed by a learned potential and then loosely by DFT, which in a few left the potential's cell as it was.", "A label such as Cu1 counts that element's sites, in the structure's order.", "Our list of phases has no other structure of this formula, so none was compared.", "Dy is calculated as trivalent, with its 4f electrons held in the core, so their moment and levels are left out. Its PAW file is pslibrary's, regenerated with an added f projector that was set by agreement with VASP.", "Holding 4f in the core leaves false steps in formation energy from one lanthanide to the next. The energy above the hull mostly cancels these steps. A frozen 4f shell overstates the lanthanides' contraction.", "r²SCAN can give a metal moments that are too large, or that the real one lacks, and can choose the wrong order."], "caution": "Some of these results are doubtful; see the notes after them.", "values": {"formation_energy_eV_per_atom": -0.609, "energy_above_hull_meV_per_atom": 0, "band_gap_eV": 0.0, "states_at_fermi_level_per_eV_per_atom": 0.05, "unenhanced_sommerfeld_coefficient_mJ_per_K2_per_mol_of_atoms": 0.11, "density_g_per_cm3": 7.32, "volume_Å3_per_atom": 14.23, "magnetic_order_without_4f_moments": "antiferromagnetic", "kind_of_order_is_decided_in_this_method": true, "net_moment_without_4f_moments_μB_per_formula_unit": 0.0, "dimensions_of_bonding": 3, "is_polar": false, "nearest_neighbours_Å": {"Cu–P": 2.33, "Mn–P": 2.45, "Dy–P": 2.85}, "neighbours": {"Dy": "6 P (2 at 2.85, 2 at 2.86 and 2 at 2.92 Å) and 10 Cu at 3.13 to 3.24 Å [DyP₆ trigonal prism]", "Mn": "5 P (1 at 2.45 and 4 at 2.68 Å) and 8 Cu at 2.74 to 2.92 Å", "Cu1 and Cu4": "4 P at 2.33 to 2.43 Å, 3 Cu at 2.63 to 2.70 Å, 2 Mn at 2.87 to 2.92 Å and 3 Dy at 3.17 to 3.24 Å [CuP₄ tetrahedron, angles 101 to 114°]", "Cu2": "4 P (2 at 2.40, 1 at 2.41 and 1 at 2.44 Å), 4 Cu (2 at 2.63 and 2 at 2.68 Å), 1 Mn at 2.82 Å and 3 Dy (1 at 3.15 and 2 at 3.18 Å) [CuP₄ tetrahedron, angles 103 to 115°]", "Cu3": "4 P (1 at 2.35, 1 at 2.38 and 2 at 2.39 Å), 4 Cu (2 at 2.64 and 2 at 2.68 Å), 3 Mn (1 at 2.74 and 2 at 2.82 Å) and 1 Dy at 3.13 Å [CuP₄ tetrahedron, angles 100 to 114°]", "P1 and P2": "5 Cu at 2.33 to 2.44 Å, 2 Mn at 2.68 Å and 2 Dy at 2.85 to 2.86 Å", "P3": "6 Cu (2 at 2.41, 2 at 2.42 and 2 at 2.43 Å), 1 Mn at 2.45 Å and 2 Dy at 2.92 Å"}, "shortest_distances_of_other_pairs_Å": {"Dy–Mn": 3.66, "Dy–Dy": 3.77, "Mn–Mn": 3.77}, "lowest_mixture_of_other_formulas": [{"formula": "Dy2Mn3Cu9P7", "space_group": "P-6", "share_of_atoms": 0.778, "formation_energy_eV_per_atom": -0.576, "structure_is_from": "the Materials Project"}, {"formula": "DyCu4P2", "space_group": "P4_2/mnm", "share_of_atoms": 0.13, "formation_energy_eV_per_atom": -0.615, "structure_is_from": "Alexandria"}, {"formula": "DyCu2P2", "space_group": "P-3m1", "share_of_atoms": 0.093, "formation_energy_eV_per_atom": -0.847, "structure_is_from": "Alexandria"}], "energy_above_that_mixture_meV_per_atom": -2}, "structure": {"cell": {"a": 12.558, "b": 3.77, "c": 10.82}, "sites": [["Dy", "4c", 0.2083, 0.25, 0.0793], ["Mn", "4c", 0.4814, 0.25, 0.2076], ["Cu", "4c", 0.1785, 0.25, 0.7837], ["Cu", "4c", 0.1958, 0.25, 0.3702], ["Cu", "4c", 0.4351, 0.25, 0.96], ["Cu", "4c", 0.4942, 0.25, 0.5881], ["P", "4c", 0.1217, 0.25, 0.5783], ["P", "4c", 0.3708, 0.25, 0.7559], ["P", "4c", 0.3852, 0.25, 0.4047]], "relaxed_in": "r²SCAN", "before_relaxation": {"source": "a calculated one from the Materials Project", "space_group": "Pnma", "cell": {"a": 12.492, "b": 3.763, "c": 10.763}, "sites": [["Dy", "4c", 0.207, 0.25, 0.0919], ["Mn", "4c", 0.4738, 0.25, 0.2172], ["Cu", "4c", 0.1857, 0.25, 0.7948], ["Cu", "4c", 0.1886, 0.25, 0.3837], ["Cu", "4c", 0.4366, 0.25, 0.9674], ["Cu", "4c", 0.4973, 0.25, 0.5877], ["P", "4c", 0.1198, 0.25, 0.5924], ["P", "4c", 0.3784, 0.25, 0.762], ["P", "4c", 0.3805, 0.25, 0.4114]]}}, "notes_on_the_results": {"notes": ["The states at the Fermi level are averaged over about 0.1 eV. Its bands overlap so little that this average may be what gives it most of them, so they and the Sommerfeld coefficient are only rough.", "Through its 6 P, Dy shares faces with 2 Dy, edges with 2 Mn and 10 Cu, and corners with 6 Mn and 12 Cu. Through its 5 P, Mn shares edges with 2 Dy, 2 Mn and 8 Cu, and corners with 6 Dy and 10 Cu. Through its 4 P, each Cu shares edges with 1 to 3 Dy, 1 to 3 Mn and 3 to 4 Cu, and corners with 2 to 6 Dy, 1 to 5 Mn and 8 to 13 Cu (Cu–P–Cu 102 to 146°).", "The formation energy is relative to hcp Dy (taken without spin, though weak 5d moments would lower that metal by about 20 meV per atom in r²SCAN with 4f frozen), antiferromagnetic δ-Mn (lower in r²SCAN than its usual form), fcc Cu and black P (measured enthalpies usually start from red P or else from white P, which lies higher).", "The relaxed crystal is itself among the listed phases, one from the Materials Project, and the Materials Project or the COD lists a sample in its space group.", "It has no gap, as the valence and conduction bands overlap, by at least 0.12 eV.", "Its bands, in r²SCAN, touch or overlap only slightly, and that functional can close a real gap."]}, "run_times": {"relaxation_and_ground_state": ["The learned potential PET-OMat, first guess at the structure, which DFT may not use (36 atoms): 10 s on 4 vCPUs (Intel Xeon).", "Our DFT code, r²SCAN single point (36 atoms, 20 k-points, spin-polarised): 88 s on 4 vCPUs (Intel Xeon).", "Our DFT code, r²SCAN single point, 16 runs (spin-polarised): from 24 s (36 atoms, 96 k-points, light settings) to 3.3 min (72 atoms, 48 k-points, light settings) on 16 vCPUs, summing to 26 min.", "Our DFT code, r²SCAN relaxation, 2 runs (36 atoms, 84 k-points, spin-polarised): 1.8 min (6 steps) and 3.0 min (5 steps) on 16 vCPUs (Intel Xeon).", "Our DFT code, r²SCAN single point with band energies, 3 runs (36 atoms, 180 k-points, spin-polarised): from 2.8 min (bands at 8 k-points) to 5.1 min (bands at 120 k-points) on 16 vCPUs (Intel Xeon), summing to 11 min.", "Together these used 11 vCPU-hours."]}}